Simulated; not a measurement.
{"film": "amorphous In–Zn oxide (In:Zn = 2:1)", "defect": "one added H", "method": "Plane-wave PAW DFT in VASP 6.6.1, with the potentials In_d, Ga_d_GW, Zn, O and H, at 450 eV, in a periodic amorphous cell of about 72 metal atoms, made self-consistent at the one k-point (¼, ¼, ¼). Each run begins with a rough one in PBEsol, which in a charged cell gives a BRMIX warning, as it starts from neutral atoms. Every run is a single point at a structure that r²SCAN relaxed in our DFT code, in a cell that a learned potential had quenched. A defect's structure is a minimum from a search about one site. It needn't be the lowest there, nor its charge the stable one. The cell has one defect for about 100 O, and a uniform background cancels any charge. Its O are matched to the perfect film's by the least movement, which also names any vacant site, and a distance from the defect is from the nearest of that site and its H. The O K edge is the absorption of X-rays by one O's 1s electron, in the dipole approximation, as the mean of three polarisations. The cell is made self-consistent, without spin, with a whole 1s electron or half of one taken from that O and from the cell, in the meta-GGA r²SCAN or LAK. With that density held, the empty levels are found at four special k-points. A line's energy is its level, plus the cost in total energy of the whole hole in the same functional, plus one constant for each method, which puts crystalline ZnO's highest peak at 537.6 eV, the median of seven published spectra, which span 1.1 eV. Lines are Gaussians, 1 eV wide at half height, and there are no vibrations or excitations of a second electron. Everything is for 528 to 548 eV. The edge is where the cross-section first reaches 0.25 Mb, the mean energy is weighted by it, and a peak is a maximum that stands out by 3% of the highest. An initial-state shift is the depth of r²SCAN's 1s level with no hole, less the mean in the perfect cell. For that, the levels of the half of the atoms that lie furthest from the defect are aligned with the perfect cell's. The O is the hydroxyl's, or at a vacancy the one within 4 Å whose level the vacancy changes most, up or down. It's compared with the O at the same site of the perfect film. A film's spectrum would be the mean over all its O. The initial-state shifts aren't corrected for the charged defect's periodic images or background. In, Ga and Zn count as bonded to O within 2.65, 2.35 and 2.5 Å, and to H within 2.45, 2.2 and 2.25, and H to O within 1.3.", "film's_making": "The film is modelled by 8 cubic, periodic and stoichiometric cells of 168 atoms, with no surface and no hydrogen of their own. A learned potential cooled each from a melt, at 30 K/ps from 1,900 to 700 K, at no pressure. Most compositions were cooled more slowly, but those like this one then tend to crystallise. r²SCAN relaxed the cells to zero pressure, though a cube keeps a shear stress of about 1 GPa, and aged them: it put a vacancy (neutral, and +2) or a proton at each O, or a hydride beside each metal atom, relaxed, undid that and relaxed again, and kept any form that was over 0.04 eV lower with no O–O or metal–metal bond. A wider search can still find lower ones. A sputtered or ALD film isn't made so, and its structure may differ.", "known_errors": "At three sites in r²SCAN with a whole hole, a 3×3×3 mesh in place of the four k-points changed the cross-section by 1% on average, and moved the edge and peaks by at most 0.1 eV, though a faint peak can come or go. No larger cell was tried, and no second code has repeated a spectrum.", "lab_check": "Six measured peaks of crystalline β-Ga₂O₃, In₂O₃ and Mg(OH)₂ were compared with our nearest ones. On the scale that we had fixed beforehand, from the highest peaks of ZnO and MgO, r²SCAN's with a whole hole were 1.0 eV off on average, or 30% of the peaks' spacing, which misses our bar of 15%. That matched different peaks of MgO, so after seeing the spectra we set the scale here on ZnO alone. On it the miss is 0.5 eV (15%) with a whole hole in either functional, which is no fresh test. Half a hole does as well on the oxides, but gives no separate first peak in the hydroxide. The heights weren't checked, and we found no measured spectrum of a film like these or of a defect.", "series": "O K edges: added H atoms in amorphous In–Zn oxide (In:Zn = 2:1)", "cell": {"name": "cell 2, site 156", "atoms_with_no_defect": "In48 Zn24 O96", "side_Å": 13.0, "film's_density_g/cm³": 6.48}, "charge": "+1", "hydrogen_is": "a hydroxyl", "atoms_within_4_Å_of_the_defect_or_described_below,_by_their_numbers_in_this_cell,_xyz_in_Å": "H 168: 0.00 0.00 0.00; O 149: -0.90 0.39 -0.16; O 123: 1.45 -0.52 0.79; Zn 65: -2.03 -0.95 0.91; In 33: -1.11 0.73 -2.33; In 9: 1.74 1.49 1.49; O 95: -0.07 0.88 2.61; Zn 51: -1.22 2.05 1.40; O 143: 1.00 0.11 -2.63; In 11: 0.64 -1.27 2.54; Zn 48: 1.10 2.80 -1.11; O 156: 2.75 1.73 -0.48; O 166: -1.27 -2.17 2.20; O 134: 0.63 3.20 0.84; Zn 69: 3.00 -1.52 0.28; O 112: -2.44 -2.52 -0.19; O 104: -0.51 2.79 -2.13; O 105: -3.15 0.39 1.71; O 158: -2.01 -1.19 -2.76; In 44: 1.39 -2.04 -2.85; O 150: 3.08 -1.58 -1.75; O 92: -2.71 2.81 0.24; In 43: 3.22 0.49 -2.18", "about_this_form": ["The film doesn't go back once this defect is undone, so its changes include a lasting rearrangement."], "O": "atom 149", "is": "a hydroxyl's O", "neighbours_(and_how_many_O_each_metal_has)": "Zn at 2.05 Å (4 O), In at 2.21 Å (6 O), Zn at 2.30 Å (5 O); H at 0.996 Å", "from_the_defect_Å": 1.0, "in_the_perfect_film": "Zn at 1.97 Å (4 O), Zn at 1.97 Å (4 O), In at 2.17 Å (6 O), In at 2.30 Å (6 O)", "moved_from_there_Å": 0.7, "initial-state_shift_in_r²SCAN_eV": 0.65, "of_which_the_change_from_the_perfect_film_eV": 0.58, "absorption_in_the_perfect_film": {"cross-section_in_Mb_at_every_0.5_eV_from_528_eV": {"r²SCAN, whole hole": "0.00 0.00 0.00 0.00 0.00 0.02 0.07 0.15 0.27 0.42 0.70 1.11 1.34 1.16 0.82 0.65 0.63 0.62 0.64 0.68 0.69 0.69 0.64 0.58 0.53 0.49 0.45 0.42 0.38 0.34 0.33 0.32 0.35 0.39 0.42 0.41 0.37 0.34 0.34 0.39 0.41", "r²SCAN, half a hole": "0.00 0.00 0.00 0.01 0.02 0.07 0.13 0.20 0.28 0.41 0.67 1.02 1.28 1.26 0.99 0.84 0.78 0.76 0.79 0.82 0.86 0.86 0.82 0.75 0.70 0.64 0.58 0.51 0.44 0.40 0.38 0.40 0.44 0.50 0.50 0.45 0.39 0.37 0.41 0.44 0.44", "LAK, whole hole": "0.00 0.00 0.00 0.00 0.00 0.02 0.07 0.16 0.27 0.43 0.73 1.18 1.35 1.10 0.75 0.61 0.61 0.60 0.61 0.65 0.64 0.64 0.61 0.56 0.51 0.48 0.44 0.41 0.38 0.34 0.32 0.31 0.33 0.38 0.41 0.40 0.36 0.33 0.34 0.38 0.40"}, "peaks_in_eV_(and_Mb)": {"r²SCAN, whole hole": "534.0 (1.34), 538.2 (0.69), 545.1 (0.42)", "r²SCAN, half a hole": "534.2 (1.32), 538.2 (0.87), 544.8 (0.51)", "LAK, whole hole": "533.9 (1.36), 537.6 (0.65), 545.1 (0.41)"}, "edge_eV": {"r²SCAN, whole hole": 531.92, "r²SCAN, half a hole": 531.84, "LAK, whole hole": 531.9}, "mean_energy_eV": {"r²SCAN, whole hole": 538.44, "r²SCAN, half a hole": 538.59, "LAK, whole hole": 538.4}}, "absorption_with_the_defect": {"cross-section_in_Mb_at_every_0.5_eV_from_528_eV": {"r²SCAN, whole hole": "0.00 0.00 0.00 0.00 0.00 0.00 0.00 0.01 0.03 0.07 0.14 0.24 0.40 0.61 0.82 1.00 1.10 1.01 0.81 0.73 0.91 1.35 1.55 1.34 0.96 0.76 0.71 0.63 0.48 0.39 0.33 0.30 0.30 0.26 0.22 0.21 0.24 0.28 0.32 0.33 0.33", "r²SCAN, half a hole": "0.00 0.00 0.00 0.00 0.00 0.00 0.01 0.03 0.06 0.10 0.16 0.23 0.35 0.52 0.72 0.92 0.95 0.81 0.70 0.66 0.77 0.95 1.17 1.31 1.36 1.41 1.45 1.19 0.83 0.60 0.48 0.46 0.43 0.36 0.30 0.29 0.32 0.35 0.36 0.35 0.36", "LAK, whole hole": "0.00 0.00 0.00 0.00 0.00 0.00 0.00 0.01 0.02 0.06 0.13 0.22 0.37 0.59 0.81 1.01 1.13 1.05 0.83 0.74 0.91 1.32 1.49 1.25 0.91 0.71 0.66 0.63 0.51 0.40 0.34 0.31 0.30 0.27 0.22 0.21 0.23 0.27 0.30 0.32 0.33"}, "peaks_in_eV_(and_Mb)": {"r²SCAN, whole hole": "536.0 (1.10), 539.0 (1.55)", "r²SCAN, half a hole": "535.8 (0.97), 540.9 (1.46)", "LAK, whole hole": "536.1 (1.13), 538.9 (1.50)"}, "edge_eV": {"r²SCAN, whole hole": 533.55, "r²SCAN, half a hole": 533.58, "LAK, whole hole": 533.62}, "mean_energy_eV": {"r²SCAN, whole hole": 539.16, "r²SCAN, half a hole": 539.79, "LAK, whole hole": 539.16}}, "change_from_the_perfect_film_eV": {"edge": {"r²SCAN, whole hole": 1.63, "r²SCAN, half a hole": 1.75, "LAK, whole hole": 1.72}, "mean energy": {"r²SCAN, whole hole": 0.72, "r²SCAN, half a hole": 1.19, "LAK, whole hole": 0.76}}, "run_times": ["r²SCAN ground state, with core levels and field gradients, in VASP, 2 runs (168 to 169 atoms): 684 to 731 s each on 16 vCPUs (AMD EPYC).", "r²SCAN single point with a core hole, and its absorption at that density, in VASP, 2 runs (168 to 169 atoms): 1,748 to 1,934 s each on 16 vCPUs (AMD EPYC, Intel Xeon).", "r²SCAN single point with half a core hole, and its absorption at that density, in VASP, 2 runs (168 to 169 atoms): 2,063 to 2,182 s each on 16 vCPUs (AMD EPYC).", "LAK single point with a core hole, and its absorption at that density, in VASP, 2 runs (168 to 169 atoms): 2,069 to 2,377 s each on 16 vCPUs (AMD EPYC).", "LAK ground state, with core levels and field gradients, in VASP, 2 runs (168 to 169 atoms): 546 to 1,063 s each on 16 vCPUs (AMD EPYC, Intel Xeon)."]}